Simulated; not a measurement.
{"formula": "Ag2HgSiS4", "space_group": "Pmn2_1", "property": "point defect", "of": {"defect": "Al on Si's site"}, "method": {"name": "r²SCAN supercell at one k-point, searched from several starting structures in PBEsol, corrected for its size, and set against HSE06's band edges", "program": "VASP 6.6.1, with our DFT code for the band edges and the permittivity, and pydefect 0.10.1 for the correction", "known_error": "Twenty-four acceptors' levels were 0.26 eV from measured ones on average, and mostly too deep; formation energies were 0.5 eV off for Schottky and Frenkel pairs, nearly all in halides, and a like calculation of neutral oxygen vacancies was 0.8 eV off."}, "notes": ["Charges from +1 to −1 were calculated, in a supercell of 48 atoms whose images lie 9.7 Å apart. There, at one mean-value k-point, away from Γ, VASP relaxed twelve defect structures with PBEsol, and then, with r²SCAN, the best at each charge that the defect held. A relaxation stops, often at its first step in the second functional, once it is predicted to gain under 4 meV more in the first or 8 meV in the second, and that gain is counted. One that runs out of steps may have up to 50 meV left. The size correction (after Kumagai and Oba) uses a static permittivity of 9.7 to 16.7 by axis.", "Only the nearest neighbours are listed, so longer bonds may be left out.", "The remaining notes are on the crystal's structure and ground state.", "r²SCAN puts Cu's and Ag's filled d levels too high, so such a compound's gap is typically 0.6 to 1.1 eV too narrow, and can close."], "caution": "Some of these results are doubtful; see the notes after them.", "structure": {"cell": {"a": 7.665, "b": 7.04, "c": 6.636}, "sites": [["Ag", "4b", 0.2412, 0.1707, 0], ["Hg", "2a", 0, 0.3673, 0.4858], ["Si", "2a", 0, 0.6756, 0.9825], ["S", "2a", 0, 0.3913, 0.8726], ["S", "2a", 0, 0.6852, 0.3037], ["S", "4b", 0.2252, 0.827, 0.8778]], "relaxed_in": "r²SCAN", "starting_structure": "a guess, made by putting other elements into another crystal's structure, and relaxing or resizing it with learned potentials"}, "values": {"host_band_gap_eV": 1.65, "stable_charges": [0, -1], "further_charges_may_be_stable": true, "transition_levels": [{"charges": "0/-1", "above_valence_band_eV": null, "below_conduction_band_eV": null}], "formation_energy_with_fermi_level_at_valence_band_top_eV": {"+1": 1.12, "0": null, "-1": 1.13}, "formation_energy_with_fermi_level_in_mid_gap_eV": 0.3, "growth_for_these_energies": {"favours_the_defect": "most", "chemical_potentials_from_elements_at_0_K_eV": {"Al": -3.4, "Si": -2.42}, "in_equilibrium_with": ["elemental S", "solid HgS from the Materials Project", "solid AgAlS₂ from the Materials Project", "solid Ag₈SiS₆ from the Materials Project"]}, "unpaired_electrons": {"0": 1, "-1": 0}}, "ground_state": {"method": "r²SCAN", "program": "our DFT code", "energy_above_hull_meV_per_atom": 0, "magnetic_order": "none"}, "notes_on_the_results": {"notes": ["Aligned by the mean electrostatic potential, HSE06's valence-band top lies 0.50 eV below r²SCAN's, and its conduction-band bottom 0.23 eV above r²SCAN's, whose gap is 0.93 eV with the supercell's settings. These values leave out spin–orbit coupling, which hardly changes the ground state's gap. Unless it is said below, a deep level stays put while those edges move, so its depth changes by that edge's shift.", "No positive state was found to be stable in the gap (though the crossing (+1/0) lies only 0.39 eV inside the valence band). It isn't clear whether one of its orbitals shifts with a band edge from r²SCAN to HSE06, which leaves its acceptor level (between 0.07 and 0.40 eV above the valence-band top) unsettled.", "At a charge of −1, it has 4 S at 2.24 Å, where Si had 4 S at 2.14 Å. At a charge of 0, with one unpaired electron, it has 4 S at 2.25 Å, where Si had 4 S at 2.14 Å.", "At a charge of +1 it or the atoms near it can rearrange, but the best such structure that was found misses being stable by 0.39 eV where it comes nearest: it has 4 S at 2.17 to 2.28 Å, where Si had 4 S at 2.14 Å, and lies 0.4 Å off the site, and one S atom has moved 0.9 Å off its site, and two S have formed a bond of 2.14 Å.", "At a charge of 0 the defect can capture an electron from the conduction-band bottom, which frees 1.26 eV. Its luminescence isn't settled, since its level (0/−1) turns on whether one of its orbitals moves with a band edge, which is in doubt, so these numbers are only for information. The atoms then move, by 2.1 amu^½ Å in mass-weighted distance, and give 0.13 eV to phonons, so the emission peaks at 1.13 eV. Of that relaxation, 0.11 eV is the correction for the cell's size, mostly for the ions' polarisation beyond it. The motion and its forces are only those within the cell. They relax too little within the cell for the phonons' energy to be told from noise, but by a classical estimate the band is 0.19 eV wide at half its height at 300 K. As it came, that energy is 33 meV, for a Huang–Rhys factor of 4.0, which is only for information. The two states' parabolas cross 2.5 eV up, which is the classical barrier to capture without light. Any error in HSE06's gap passes into these energies.", "These numbers aren't settled, and are only for information. With the Fermi level at the valence-band top, the formation energy came out at 0.73 eV at a charge of 0. Counted from the valence-band top, the runs put the level (0/−1) at 0.40 eV.", "With the Fermi level less than 0.52 eV below the conduction-band bottom its energy is below zero, so it would form until it had pushed the Fermi level back."]}, "run_times": {"this_property": ["Our DFT code, r²SCAN single point (16 atoms, 36 k-points): 14 s on 4 vCPUs (AMD EPYC).", "Our DFT code, HSE06 single point (16 atoms, 54 k-points): 2.8 min on 16 vCPUs (AMD EPYC).", "Our DFT code, r²SCAN single point with band energies (16 atoms, 54 k-points, bands at 4 k-points): 20 s on 4 vCPUs (AMD EPYC).", "Our DFT code, r²SCAN DFPT Γ-point phonons, permittivity and Born charges with their ground state (16 atoms, 72 k-points, 294-point k-mesh for the density and further k-points of its own for the field's response): 4.0 min on 16 vCPUs (AMD EPYC).", "Our DFT code, r²SCAN DFPT Γ-point phonons with their ground state (16 atoms, 250 k-points): 3.8 min on 16 vCPUs (AMD EPYC).", "pydefect, finite-size charge corrections, 14 runs: 2 to 3 s each on 4 vCPUs (AMD EPYC), summing to 35 s.", "Its runs, timed or not, include those on the perfect crystal, and any on an element, but not those behind its hull of competing phases."]}}